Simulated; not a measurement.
{"formula": "Fe5Ni7", "space_group": "C2/m", "property": "plasma frequency and Fermi velocity", "method": {"name": "r²SCAN", "program": "The DFT code and BoltzTraP2 26.3.1", "known_error": "In our tests on 28 metals, its plasma frequencies missed the measured ones by 13% in the median and were mostly too high, most of all in the magnets Fe and FeSn, at 1.7 and 2.6 times the measured."}, "notes": ["BoltzTraP2 interpolated the bands from 9283 irreducible k-points. The sums over the Fermi surface are at 300 K, without spin–orbit coupling. The plasma frequency is Drude's, unscreened. All electrons are taken to have one mean free path λ, which isn't calculated. Correlations that make electrons heavier are left out.", "These are the figures of the magnetic order that is given, and can change much with that order.", "The remaining notes are on the crystal's structure and ground state.", "r²SCAN puts the magnetic metals Cr, Fe and Co too low in energy beside many of their compounds, so one that has been made can seem unstable, most of all where that element is among its competing phases.", "r²SCAN can give a metal moments that are too large, or that the real one lacks, and can choose the wrong order."], "structure": {"cell": {"a": 10.682, "b": 3.446, "c": 7.235, "beta": 90.55}, "sites": [["Fe", "2a", 0, 0, 0], ["Fe", "4i", 0.1683, 0, 0.2432], ["Fe", "4i", 0.3382, 0, 0.4922], ["Ni", "2c", 0, 0, 0.5], ["Ni", "4i", 0.1658, 0, 0.7507], ["Ni", "4i", 0.3327, 0, 0.9988], ["Ni", "4i", 0.4977, 0, 0.7497]], "relaxed_in": "r²SCAN", "starting_structure": "a calculated one from the Alexandria database"}, "values": {"plasma_frequency_eV": 5.93, "rms_fermi_velocity_1e5_m_per_s": 4.8, "resistivity_times_mean_free_path_1e-16_ohm_m2": 9.95, "lowest_plasma_frequency_eV": 5.79, "highest_plasma_frequency_eV": 6.07, "resistivity_times_mean_free_path_along_best_axis_1e-16_ohm_m2": 9.11, "resistivity_times_mean_free_path_along_worst_axis_1e-16_ohm_m2": 11.9, "spin_polarisation_of_current_percent": 81}, "ground_state": {"method": "r²SCAN", "program": "dft", "energy_above_hull_meV_per_atom": 46, "magnetic_order": "ferromagnetic"}, "notes_on_the_results": {"notes": ["The plasma frequency is 6.07 eV at 16° from [101], 5.94 along b and 5.79 at 6° from [10−1], with a root mean square of 5.93.", "The resistivity times λ is 9.11 × 10⁻¹⁶ Ω m² along b, 9.31 at 13° from [101] and 11.9 at 8° from [10−1], with a harmonic mean of 9.95.", "The mean plasma frequency is 5.65 eV for the majority spin and 1.81 eV for the minority spin, which add in squares. In these sums the two spins have 0.14 and 0.51 states per eV and atom, with root-mean-square velocities of 9.88 and 1.65 × 10⁵ m/s. With one relaxation time, the current's spin polarisation is 81%, in favour of the majority spin."]}, "run_times": {"this_property": ["r²SCAN single point with band energies, 56 runs (12 atoms, 750 k-points, spin-polarised): from 33 s (bands at 168 k-points) to 1.9 min (bands at 310 k-points) on 16 vCPUs (AMD EPYC), summing to 45 min.", "BoltzTraP2, band interpolation and Boltzmann transport, 3 runs (12 atoms): from 38 s (19 bands, 168 irreducible k-points) to 62 s (20 bands, 1,148 irreducible k-points) on 4 vCPUs (AMD EPYC), summing to 2.3 min.", "BoltzTraP2, band interpolation and Boltzmann transport, 2 runs (12 atoms, 20 bands): 65 s (3,232 irreducible k-points) and 4.8 min (9,283 irreducible k-points) on 32 vCPUs.", "Together these used 15 vCPU-hours."]}}